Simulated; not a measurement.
{"formula": "SmAgSi", "space_group": "P-62m", "property": "surface energy and work function", "of": {"face": "(1 1 -2 1)", "terminations": ["2 Si, with 2 Sm at 0.23 Å beneath it as cut", "AgSi, with Sm at 0.46 Å beneath it as cut"]}, "method": {"name": "r²SCAN on a slab", "program": "our DFT code", "known_error": "In our r²SCAN tests, work functions were 0.2 eV too low on average and up to 0.7 (37 faces of 16 crystals), and five elements' mean surface energies within 21% of measurement; compounds' are untested."}, "notes": ["The surface stress is rough: in our test on one face of a metal, it went from 0.8 to 1.9 N/m with the mesh and the thickness.", "The cut breaks 13.1 Sm–Ag (3.20 to 3.35 Å), 10.2 Sm–Si (2.97 to 3.02 Å), 7.3 Ag–Si (2.73 to 2.77 Å), 5.8 Sm–Sm (3.72 Å) and 2.9 Ag–Ag (3.07 Å) bonds per nm², for the two new faces together.", "The slab's two sides differ, so its energy and stress are their means, and any pair of numbers is in the order of the terminations.", "The slab is bare and stoichiometric. A learned potential (PET-OMat) chose its cut and starting positions, from which r²SCAN relaxed it, with its middle held. A reconstruction may have been missed, and no other thickness was tried.", "The remaining notes are on the crystal's structure and ground state.", "Sm is calculated as trivalent, with its 4f electrons held in the core, so their moment and levels are left out. Its PAW file is pslibrary's, regenerated with an added f projector that was set by agreement with VASP."], "values": {"mean_surface_energy_J_per_m2": 1.21, "work_function_eV": [3.81, 3.63], "mean_tensile_surface_stress_averaged_over_directions_N_per_m": 1.0, "outer_atoms_move_out_from_slab_middle_A": [{"Si": -0.03}, {"Si": -0.14, "Ag": -0.24}]}, "structure": {"cell": {"a": 7.14, "c": 4.259}, "sites": [["Sm", "3f", 0.4163, 0, 0], ["Ag", "3g", 0.7516, 0, 0.5], ["Si", "1a", 0, 0, 0], ["Si", "2d", "1/3", "2/3", 0.5]], "relaxed_in": "r²SCAN", "starting_structure": "a calculated one from the Materials Project", "slab": {"atoms": 36, "thickness_A": 10.9, "surface_cell": {"a": 8.31, "b": 8.31, "gamma": 96.1}}}, "ground_state": {"method": "r²SCAN", "program": "our DFT code", "energy_above_hull_meV_per_atom": 0, "magnetic_order_without_4f_moments": "none"}, "run_times": {"this_property": ["The learned potential PET-OMat, first guess at the structure, which DFT may not use (9 atoms): 12 s on 4 vCPUs (AMD EPYC).", "The learned potential PET-OMat, screening and relaxations of candidate slabs, 3 runs (at most 112 atoms): from 26 s (1 face) to 3.8 min (11 faces) on 16 vCPUs, summing to 5.2 min.", "Our DFT code, r²SCAN relaxation in a fixed cell, 5 runs (cell with vacuum): from 45 s (27 atoms, 36 k-points, 5 steps) to 4.1 min (54 atoms, 30 k-points, 5 steps) on 16 vCPUs, summing to 9.1 min.", "Our DFT code, r²SCAN single point, 6 runs: from 28 s (27 atoms, 64 k-points, cell with vacuum) to 3.8 min (54 atoms, 56 k-points, cell with vacuum) on 16 vCPUs (Intel Xeon), summing to 12 min.", "Our DFT code, r²SCAN single point, 3 runs (9 atoms): from 38 s (1,024 k-points) to 2.4 min (1,176 k-points) on 4 vCPUs (Intel Xeon), summing to 5.2 min.", "Together these used 7.5 vCPU-hours.", "These runs were for 5 cuts of its faces together."]}}